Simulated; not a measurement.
{"formula": "Ba3Lu2MoO9", "space_group": "P-3m1", "property": "refractive index and optical absorption", "method": {"name": "r²SCAN by independent particles, moved to HSE06's gap, without excitons, local fields, phonons or spin–orbit coupling", "program": "dft", "known_error": "In our tests on 54 crystals with direct gaps over 1.2 eV, it missed the refractive index measured below the gap by 3% on average, while Abbe numbers were about a quarter too high, and absorption near the edge was often only half the measured."}, "notes": ["r²SCAN puts lutetium's filled 4f level too high, so it may form the valence top here or mix into it, where a real crystal's doesn't.", "The onsets share the error of HSE06's gap. In our tests on 25 oxides of early transition metals to which it gave 2 to 4 eV, HSE06 missed the measured gap, mostly an edge of absorption, by 0.4 eV on average, and was usually too wide.", "The remaining notes are on the crystal's structure and ground state.", "The gap in r²SCAN is typically 20 to 30% too narrow, by our tests."], "caution": "Some of these results are doubtful; see the notes after them.", "values": {"refractive_index_at_long_wavelengths": 2.13, "electronic_permittivity": 4.55, "refractive_index_at_589_nm": 2.21, "refractive_index_at_589_nm_by_polarisation": {"across c": 2.21, "along c": 2.22}, "birefringence_at_long_wavelengths": 0.006, "birefringence_at_589_nm": 0.012, "abbe_number": 17, "onset_of_direct_absorption_at_1_per_μm_eV": 3.22, "onset_above_band_gap_eV": 0.13, "onset_of_direct_absorption_at_10_per_μm_eV": 3.91, "direct_absorption_at_589_nm_per_μm": 0, "efficiency_of_an_ideal_solar_cell_0.5_μm_thick_by_direct_absorption_percent": 2.7}, "structure": {"cell": {"a": 5.959, "c": 7.291}, "sites": [["Ba", "1a", 0, 0, 0], ["Ba", "2d", "1/3", "2/3", 0.3193], ["Lu", "2d", "1/3", "2/3", 0.8327], ["Mo", "1b", 0, 0, 0.5], ["O", "3e", 0.5, 0, 0], ["O", "6i", 0.1534, 0.8466, 0.6507]], "relaxed_in": "r²SCAN", "starting_structure": "a calculated one from the Materials Project"}, "ground_state": {"method": "r²SCAN", "program": "dft", "energy_above_hull_meV_per_atom": 0, "magnetic_order": "none"}, "notes_on_the_results": {"notes": ["Every transition is moved up by 1.16 eV, which makes the least direct gap 3.09 eV, as in HSE06. That is also its band gap.", "The transition across r²SCAN's least direct gap, at Γ, is weak: its Kane energy 2|p|²/m is 0.05 eV, as a mean over polarisations (0.08 across c and 0.00 along c). That is summed over the 2 transitions within about 0.03 eV of the lowest. The first transition at that point whose mean Kane energy is 1 eV or more lies 1.99 eV higher.", "The polarisations' onsets lie close together: their spread, from where one reaches 1 per μm to where all do, is 0.07 eV.", "Up to 10 eV, the mean ε₂, smoothed by 0.1 eV, has peaks of 3.6 at 4.6 eV, 5.6 at 5.4 eV and 6.0 at 8.5 eV.", "Sunlight (AM1.5G) offers 1.4 mA/cm² above the band gap of 3.09 eV, of which a film 500 nm thick on a mirror, with no reflection at its front, absorbs 1.1. With only the radiative loss of a perfect absorber with that gap, a film's efficiency would be 2.7%.", "Spin–orbit coupling, which is left out, narrows the least direct gap by 0.06 eV, and may move the onsets by as much."]}, "run_times": {"this_property": ["HSE06 single point with band energies (15 atoms, 4×4×4 k-mesh, bands at 2 k-points): 25 s on 16 vCPUs (AMD EPYC 9R45).", "r²SCAN single point with independent-particle optics (15 atoms, 100 k-points, 152 bands, k·p interpolation between the k-points): 78 s on 4 vCPUs (Intel Xeon).", "r²SCAN single point with independent-particle optics (15 atoms, 100 k-points, 1 k-point for the optics, 53 empty bands): 29 s on 4 vCPUs (Intel Xeon).", "Together these used 14 vCPU-minutes."]}}